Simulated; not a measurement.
{"formula": "ZrMoCr", "space_group": "Imma", "property": "magnetic ground state among collinear orders", "method": {"name": "r²SCAN", "program": "dft", "known_error": "On metals of V to Ni other than oxides and halides in our tests, it told rightly whether a magnet has a net moment or is an antiferromagnet in 82 of 96, made strong magnets' net moments 14% too large on average, and gave moments to 13 of 22 that have no magnetic order. Its competing phases and elements may have used any of our builds. Put on one zero, their energies agreed within 0.13 meV per atom in nine of ten, but about one magnetic run in fifty ended in another state."}, "notes": ["The moments are spins alone, and a site's is that within a sphere whose radius is about 0.4 of its atom's shortest bond.", "r²SCAN puts the magnetic metals Cr, Fe and Co too low in energy beside many of their compounds, so one that has been made can seem unstable, most of all where that element is among its competing phases.", "Plain r²SCAN's moments in the antiferromagnetic metals that we tested were about right where the measured ones are large, but 1 to 2 μB too high where those are about 2 μB or less. Plain r²SCAN also gives moments, small or large, to many metals that have no magnetic order."], "caution": "Some of these results are doubtful; see the notes after them.", "values": {"magnetic_order": "antiferromagnetic", "kind_of_order_is_decided_in_this_method": true, "net_moment_μB_per_formula_unit": 0.0, "site_moments_μB": {"Cr": [2.24, -2.24]}, "list_of_orders": [{"order": "the ground state's order (spins opposed in all of the Cr–Cr pairs at 2.61 Å and none at 4.61 Å)", "energy_meV_per_magnetic_atom": -174}, {"order": "spins opposed in all of the Cr–Cr pairs at 2.61 Å and all at 4.61 Å", "energy_meV_per_magnetic_atom": -120}, {"order": "spins opposed in all of the Cr–Cr pairs at 2.61 Å and half at 4.61 Å", "energy_meV_per_magnetic_atom": -118}, {"order": "spins opposed in half of the Cr–Cr pairs at 2.61 Å and half at 4.61 Å", "energy_meV_per_magnetic_atom": -65}, {"order": "parallel spins (0.2 μB on Cr)", "energy_meV_per_magnetic_atom": 0}]}, "structure": {"cell": {"a": 5.221, "b": 5.179, "c": 7.623}, "sites": [["Zr", "4e", 0, 0.25, 0.6249], ["Mo", "4a", 0, 0, 0], ["Cr", "4c", 0.25, 0.25, 0.25]], "relaxed_in": "r²SCAN", "starting_structure": "a calculated one from the Materials Project"}, "ground_state": {"method": "r²SCAN", "program": "dft", "energy_above_hull_meV_per_atom": 71}, "notes_on_the_results": {"notes": ["By their coarse meshes of k-points, the list's energies can be several meV off.", "Spins are opposed in all of the Cr–Cr pairs at 2.61 Å. The spins form alternating (100) layers, 2.6 Å apart.", "This is the lowest state found from 24 collinear starts. The list's distances and energies, per Cr, are from rougher runs with fewer k-points, on one structure close to the final one. With the two compared states relaxed and with the full k-points, this state lies 143 meV per Cr below parallel spins. The list leaves out further states, from −27 up."]}}